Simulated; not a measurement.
{"formula": "Sn3PS4F3", "space_group": "R3", "property": "Bader charges", "method": {"name": "r²SCAN, with Bader's analysis of the density", "program": "our DFT code", "known_error": "In our tests on over 100 crystals, our DFT code's and VASP's mean charges of an element differed by 0.01 e in the median, and by about 0.3 e at most, in perchlorates, where our DFT code's match a calculation with all the electrons."}, "notes": ["Sites are numbered by element in the order of the structure's list, and are given only where an element's atoms differ by 0.05 e or more.", "A Bader charge is not an oxidation state: in a salt it's usually smaller, and in an alloy it also counts how the atoms share the space.", "Our own script averages the atoms' charges, and gives any maximum of the density on a bond between two like atoms of a non-metal or metalloid to those atoms.", "The values leave out spin–orbit coupling.", "The remaining notes are on the crystal's structure and ground state.", "The gap in r²SCAN is typically 20 to 30% too narrow, by our tests."], "caution": "The crystal's structure or ground state is in some doubt; see the notes after the results.", "values": {"mean_charges_e": {"Sn": 1.38, "P": 1.62, "S": -0.84, "F": -0.8}, "charges_of_unlike_sites_e": {"S1": -0.89, "S2": -0.83}, "mean_basin_volumes_Å3": {"Sn": 28.8, "P": 10.3, "S": 30.7, "F": 15.8}}, "structure": {"cell": {"a": 12.909, "c": 5.929}, "sites": [["Sn", "9b", 0.092, 0.5293, 0], ["P", "3a", 0, 0, 0.91], ["S", "3a", 0, 0, 0.5659], ["S", "9b", -0.1134, 0.8299, 1.0243], ["F", "9b", 0.099, 0.3897, 0.163]], "relaxed_in": "r²SCAN", "starting_structure": "a calculated one from the Open Quantum Materials Database"}, "ground_state": {"method": "r²SCAN", "program": "our DFT code", "energy_above_hull_meV_per_atom": 49, "magnetic_order": "none"}, "notes_on_the_results": {"notes": ["The basins leave out 6% of the cell, where the density is under 0.001 electrons per bohr³.", "The remaining notes are on the crystal's structure and ground state.", "The crystal's relaxation moved far from the starting structure."]}, "run_times": {"this_property": ["Our DFT code, r²SCAN single point with Bader charges (11 atoms, 135 k-points): 23 s on 4 vCPUs (AMD EPYC)."]}}